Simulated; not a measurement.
{"material": "amorphous SiO₂/largely crystalline HfO₂ with an oxide layer of 75% Y and 25% Sc", "family": "dipole layers between amorphous silica and largely crystalline hafnia", "design": {"dopant": "Y", "codopant": "Sc", "share": 25}, "added_cations_1e14_per_cm2": {"Sc": 1.81, "Y": 5.44}, "method": "Learned potentials made this structure. NEP89 quenched the two films, and PET-MAD relaxed them, and then, with every mass set to 25 u, melted the middle of the stack at 5000 K, held it at 3200 K for 4.5 ps, cooled it to 1400 K in 9 ps and then to 100 K, and relaxed it. r²SCAN at 500 eV (PAW, Γ point, dipole correction) then relaxed it for up to 12 steps, towards 0.12 eV/Å. Atoms tagged 0 stayed where the potentials put them, and those tagged 2 moved as one body. The undoped stacks' and crystalline oxides' values were calculated beforehand in the DFT code, with the same PAW files. A threshold shift is the vacuum step of a blank, which is the same stack with a layer of HfO₂, less this stack's.", "check_against_measurements": "This method missed its check: for six elements, differences between mean shifts were 0.32 V off, where 0.25 was allowed and predicting no change gives 0.44. That supports a large change's direction, and not its size. The other quantities are unchecked. Measured with Sc alone, in other stacks: −0.05 V for a whole film of its oxide, with fixed charge taken out (Adachi et al., ECS Transactions 11(4), 157, 2007). Measured with Y alone, in other stacks: −0.14 V for 0.1 nm of its oxide, and −0.22 V for 0.7 nm (Zheng et al., IEEE Transactions on Electron Devices, 2022).", "limits": "There is no silicon channel, gate metal or fixed charge, and the layer was put at the interface by hand. The potentials have no explicit long-range electrostatics. PET-MAD's energies favour large dipoles more than r²SCAN's do, so it probably exaggerates differences between layers. The slab's free faces can set its gap. The melt's height is fixed by an assumed volume for each oxide, which the added thickness mostly repeats.", "note": "This is one small glass. Its step scatters from glass to glass by 0.6 to 1.2 V, depending on the layer, so only the mean of many is a prediction. A state's shares are as the DFT code divides it among the atoms, and another division would give other shares.", "zero_of_the_shifts": "The blank only adds HfO₂ to HfO₂, which should shift nothing, yet its vacuum step lies 0.26 ± 0.05 V from that of the stack with no layer, for an unknown cause. So the zero of these shifts is unsure by about that much, and those from the blank were mostly more negative than the measured ones.", "threshold_shift_of_all_cells_V": {"mean": -0.371, "standard_error": 0.071, "cells": 128, "mean_from_the_stack_with_no_layer": -0.106}, "r2SCAN": {"vacuum_step_hafnia_less_silica_eV": -2.188, "slab_gap_eV": 3.98, "highest_filled_state_shares": {"Si": 0.03, "O": 0.95, "Hf": 0.0, "Y": 0.01, "Sc": 0.0}, "lowest_empty_state_shares": {"Si": 0.0, "O": 0.39, "Hf": 0.6, "Y": 0.0, "Sc": 0.0}, "threshold_shift_V": 0.796, "largest_force_left_eV_per_angstrom": 0.321, "dopants": {"Sc": {"effective_coordination_number": 5.37, "oxygen_bond_angstrom": 2.119, "share_of_its_oxygens_on_Si": 0.18, "share_of_its_oxygens_on_Hf": 0.82}, "Y": {"effective_coordination_number": 5.1, "oxygen_bond_angstrom": 2.269, "share_of_its_oxygens_on_Si": 0.56, "share_of_its_oxygens_on_Hf": 0.59}}, "Si_O_Si_bridges": 40, "oxygens_on_one_Si": 15, "O_O_bonds": 0}, "structure_from_the_learned_potentials": {"cell_angstrom": [10.5, 10.5, 29.0], "elements": "Si O O O O O O O O O Si Si O Si O O O O O Si O O Si Si Si O O Si O O O O O Si Si Si Si O O O Si O Si O O Si O Si O O O O O O O Si Si O O Si O Si Si O O Si O O O O O Si Hf Hf O Hf Hf O O O Hf O Hf O O O O O O O O O O O Hf Hf O O O O O O O O O O O Hf O O O Hf O Hf Hf O Hf O O Hf O Hf Hf O O Hf O O Hf O O Hf Hf O Hf O O O Hf O Hf O O Hf O O O Y Sc Y O O O O O O Sc O Y O Y Y O Y", "tags": "01001000000011111010000110011010001111010101011010101011001001100001111011121212221222222221112211222112122112121211121212221112211121211112122111111111111111111111", "positions_angstrom": [[1.001, 0.464, 6.237], [0.639, 9.069, 9.971], [0.733, 9.462, 5.61], [10.414, 1.648, 5.895], [2.843, 7.697, 10.059], [9.079, 9.995, 8.574], [3.467, 5.588, 7.449], [7.79, 6.24, 5.249], [2.524, 7.428, 5.624], [0.857, 7.606, 7.562], [3.625, 1.691, 6.7], [9.263, 5.832, 5.832], [8.728, 0.525, 12.153], [4.343, 8.164, 10.532], [5.216, 2.102, 13.985], [7.888, 4.616, 12.37], [1.136, 7.468, 12.118], [1.061, 4.887, 7.798], [3.208, 3.618, 13.587], [0.24, 6.236, 8.192], [2.949, 3.075, 7.187], [9.174, 3.035, 7.928], [0.988, 7.881, 5.959], [5.935, 7.642, 16.361], [4.06, 3.192, 10.548], [4.939, 6.402, 5.301], [7.831, 2.153, 5.871], [10.138, 1.371, 11.871], [0.424, 6.486, 9.778], [4.55, 7.909, 7.381], [4.977, 2.07, 9.788], [6.599, 3.22, 7.928], [0.977, 0.293, 7.843], [2.572, 4.368, 8.061], [8.467, 3.744, 11.198], [0.096, 10.343, 9.164], [2.558, 4.154, 14.994], [7.474, 9.301, 10.556], [10.41, 6.859, 5.239], [4.534, 7.69, 12.052], [3.802, 6.824, 6.416], [7.706, 2.52, 10.312], [9.294, 2.764, 6.305], [8.474, 4.658, 9.792], [5.089, 1.95, 6.033], [7.46, 10.137, 11.918], [2.935, 3.904, 9.572], [7.906, 3.385, 8.906], [0.513, 1.05, 13.179], [3.947, 0.714, 7.934], [3.157, 0.748, 13.794], [9.305, 6.053, 7.456], [0.084, 0.981, 10.341], [6.349, 5.993, 7.411], [3.42, 2.126, 11.627], [3.761, 2.126, 13.191], [7.565, 9.588, 8.905], [6.233, 4.165, 5.474], [6.994, 8.922, 16.439], [6.339, 5.727, 5.804], [6.504, 0.295, 8.679], [4.957, 0.562, 9.184], [1.276, 7.684, 10.536], [2.498, 0.951, 5.789], [7.126, 8.416, 7.886], [6.422, 2.822, 6.342], [9.533, 4.225, 5.579], [9.785, 2.966, 11.803], [5.493, 7.341, 9.671], [4.756, 4.384, 11.346], [4.543, 9.794, 10.15], [5.906, 7.376, 8.116], [1.752, 3.271, 19.63], [6.947, 0.087, 17.897], [9.042, 7.417, 14.354], [8.78, 7.137, 23.332], [5.167, 3.059, 19.542], [1.776, 8.391, 21.748], [1.702, 7.019, 17.853], [1.78, 0.416, 21.943], [3.529, 9.803, 22.232], [5.279, 8.391, 21.75], [5.796, 3.276, 15.585], [0.032, 5.987, 23.756], [3.529, 3.18, 23.703], [8.779, 5.664, 21.946], [0.029, 8.427, 23.705], [5.278, 3.14, 21.746], [7.025, 3.179, 23.702], [7.029, 8.429, 23.707], [3.53, 0.74, 23.756], [8.974, 9.391, 17.875], [3.566, 4.36, 19.992], [1.498, 4.31, 17.969], [3.53, 4.552, 22.232], [0.029, 9.802, 22.234], [3.244, 2.033, 19.077], [7.042, 4.048, 20.018], [0.03, 3.178, 23.701], [7.028, 0.74, 23.761], [1.78, 3.142, 21.747], [7.076, 9.491, 19.926], [10.487, 4.359, 20.142], [3.53, 5.989, 23.759], [3.742, 3.994, 16.129], [8.778, 8.391, 21.75], [5.281, 0.416, 21.942], [10.382, 0.293, 18.306], [8.443, 1.396, 18.541], [5.278, 5.666, 21.943], [8.844, 4.252, 18.11], [7.029, 9.802, 22.236], [3.583, 9.586, 20.101], [1.781, 7.136, 23.33], [5.232, 8.156, 19.635], [3.226, 0.434, 16.307], [1.426, 0.576, 14.962], [8.778, 0.415, 21.947], [3.544, 7.065, 19.659], [5.28, 1.887, 23.33], [6.21, 1.166, 16.328], [8.779, 1.887, 23.332], [5.279, 7.137, 23.332], [7.028, 5.99, 23.756], [5.368, 6.899, 17.763], [7.144, 5.546, 18.322], [7.805, 3.574, 15.481], [0.03, 0.739, 23.757], [1.78, 1.888, 23.33], [6.932, 6.866, 19.826], [10.366, 9.631, 20.11], [1.801, 8.192, 19.568], [7.028, 4.553, 22.231], [0.25, 1.911, 19.474], [0.03, 4.552, 22.231], [1.722, 9.865, 18.317], [0.972, 9.214, 15.064], [0.076, 7.119, 19.845], [8.805, 8.201, 19.668], [1.782, 5.666, 21.94], [8.937, 3.01, 19.669], [3.525, 8.43, 23.702], [8.778, 3.141, 21.748], [3.595, 0.245, 18.242], [10.064, 5.697, 16.07], [8.754, 6.85, 18.108], [5.133, 9.433, 18.016], [0.766, 7.266, 14.197], [8.809, 7.789, 16.249], [9.897, 3.435, 16.224], [7.116, 6.461, 16.197], [1.288, 3.196, 15.207], [4.859, 8.024, 15.272], [5.684, 4.079, 17.817], [5.74, 4.92, 14.406], [5.634, 1.259, 18.983], [0.088, 5.823, 18.207], [0.129, 1.19, 16.514], [5.041, 10.333, 14.861], [2.413, 5.739, 14.618], [4.309, 5.729, 12.947], [3.381, 5.628, 17.847], [6.375, 10.044, 13.012], [7.888, 5.46, 14.276]]}, "structure_after_r2SCAN": {"cell_angstrom": [10.5, 10.5, 29.0], "elements": "Si O O O O O O O O O Si Si O Si O O O O O Si O O Si Si Si O O Si O O O O O Si Si Si Si O O O Si O Si O O Si O Si O O O O O O O Si Si O O Si O Si Si O O Si O O O O O Si Hf Hf O Hf Hf O O O Hf O Hf O O O O O O O O O O O Hf Hf O O O O O O O O O O O Hf O O O Hf O Hf Hf O Hf O O Hf O Hf Hf O O Hf O O Hf O O Hf Hf O Hf O O O Hf O Hf O O Hf O O O Y Sc Y O O O O O O Sc O Y O Y Y O Y", "tags": "01001000000011111010000110011010001111010101011010101011001001100001111011121212221222222221112211222112122112121211121212221112211121211112122111111111111111111111", "positions_angstrom": [[1.001, 0.464, 6.237], [0.659, 9.099, 10.029], [0.733, 9.462, 5.61], [10.414, 1.648, 5.895], [2.868, 7.679, 10.057], [9.079, 9.995, 8.574], [3.467, 5.588, 7.449], [7.79, 6.24, 5.249], [2.524, 7.428, 5.624], [0.857, 7.606, 7.562], [3.625, 1.691, 6.7], [9.263, 5.832, 5.832], [8.556, 0.664, 12.041], [4.366, 8.215, 10.495], [4.744, 2.392, 13.737], [7.925, 4.713, 12.326], [1.271, 7.36, 12.121], [1.061, 4.887, 7.798], [2.623, 3.803, 13.34], [0.24, 6.236, 8.192], [2.949, 3.075, 7.187], [9.174, 3.035, 7.928], [0.988, 7.881, 5.959], [5.464, 8.103, 15.992], [4.001, 3.224, 10.511], [4.939, 6.402, 5.301], [7.831, 2.153, 5.871], [9.987, 1.456, 11.731], [0.423, 6.51, 9.779], [4.55, 7.909, 7.381], [4.96, 2.082, 9.837], [6.599, 3.22, 7.928], [0.977, 0.293, 7.843], [2.572, 4.368, 8.061], [8.46, 3.843, 11.142], [0.092, 10.334, 9.147], [2.118, 4.267, 14.841], [7.439, 9.296, 10.557], [10.41, 6.859, 5.239], [4.57, 7.777, 12.02], [3.802, 6.824, 6.416], [7.673, 2.588, 10.326], [9.294, 2.764, 6.305], [8.444, 4.715, 9.727], [5.089, 1.95, 6.033], [7.338, 10.199, 11.874], [2.908, 3.981, 9.562], [7.906, 3.385, 8.906], [0.288, 1.107, 13.056], [3.947, 0.714, 7.934], [2.744, 0.921, 13.62], [9.305, 6.053, 7.456], [0.001, 1.019, 10.258], [6.349, 5.993, 7.411], [3.1, 2.214, 11.431], [3.274, 2.315, 13.006], [7.565, 9.588, 8.905], [6.233, 4.165, 5.474], [6.446, 9.45, 15.938], [6.339, 5.727, 5.804], [6.504, 0.295, 8.679], [4.961, 0.595, 9.177], [1.298, 7.687, 10.53], [2.498, 0.951, 5.789], [7.126, 8.416, 7.886], [6.422, 2.822, 6.342], [9.533, 4.225, 5.579], [9.789, 3.068, 11.688], [5.498, 7.35, 9.668], [4.629, 4.409, 11.371], [4.532, 9.826, 10.13], [5.906, 7.376, 8.116], [1.362, 3.886, 19.185], [6.488, 0.583, 17.615], [8.576, 7.845, 13.929], [8.328, 7.621, 22.902], [4.717, 3.614, 19.104], [1.324, 8.876, 21.317], [1.14, 7.646, 17.264], [1.327, 0.901, 21.512], [3.076, 10.288, 21.801], [4.826, 8.876, 21.319], [5.341, 3.639, 15.296], [-0.42, 6.472, 23.325], [3.076, 3.665, 23.272], [8.327, 6.149, 21.516], [-0.423, 8.911, 23.274], [4.825, 3.625, 21.316], [6.573, 3.664, 23.272], [6.576, 8.914, 23.277], [3.078, 1.225, 23.326], [8.393, 9.944, 17.515], [3.157, 4.854, 19.665], [1.183, 4.974, 17.558], [3.077, 5.036, 21.801], [-0.423, 10.286, 21.804], [2.793, 2.607, 18.586], [6.612, 4.595, 19.592], [-0.423, 3.663, 23.27], [6.576, 1.224, 23.33], [1.327, 3.626, 21.316], [6.606, 9.98, 19.565], [10.055, 4.898, 19.71], [3.077, 6.474, 23.328], [3.332, 4.074, 15.901], [8.326, 8.876, 21.319], [4.829, 0.9, 21.512], [9.874, 0.817, 17.978], [7.96, 1.924, 18.238], [4.826, 6.15, 21.513], [8.441, 4.767, 17.642], [6.576, 10.287, 21.806], [3.122, 10.04, 19.695], [1.328, 7.621, 22.899], [4.765, 8.586, 19.227], [2.786, 0.709, 16.043], [0.978, 0.715, 14.872], [8.326, 0.9, 21.517], [3.026, 7.567, 19.06], [4.827, 2.372, 22.9], [5.771, 1.63, 16.041], [8.326, 2.372, 22.901], [4.826, 7.622, 22.902], [6.575, 6.475, 23.326], [4.984, 7.346, 17.404], [6.746, 6.05, 17.836], [7.292, 4.079, 15.098], [-0.423, 1.224, 23.326], [1.328, 2.373, 22.899], [6.561, 7.368, 19.374], [9.878, 10.107, 19.699], [1.309, 8.688, 19.09], [6.575, 5.037, 21.801], [-0.165, 2.522, 18.932], [-0.422, 5.037, 21.8], [1.236, 10.436, 17.985], [0.202, 9.396, 15.03], [-0.39, 7.598, 19.36], [8.331, 8.662, 19.224], [1.329, 6.151, 21.509], [8.51, 3.574, 19.247], [3.073, 8.915, 23.271], [8.326, 3.626, 21.317], [3.173, 0.747, 17.961], [9.732, 5.959, 15.533], [8.34, 7.409, 17.536], [4.713, 9.899, 17.674], [0.304, 7.404, 14.117], [8.334, 8.533, 15.737], [9.338, 3.794, 15.74], [6.666, 6.99, 15.76], [0.856, 3.327, 15.067], [4.195, 8.395, 15.099], [5.347, 4.548, 17.374], [5.13, 5.317, 14.132], [5.14, 1.752, 18.671], [-0.366, 6.327, 17.681], [-0.492, 1.48, 16.114], [4.676, 10.688, 14.613], [2.03, 5.913, 14.71], [3.687, 5.911, 12.628], [2.855, 6.345, 16.994], [6.199, 10.215, 12.916], [7.246, 5.965, 13.842]]}, "run_times": ["melt and quench of 2 cells with the learned potential PET-MAD, 64 runs (164 atoms): 2,374 to 6,176 s each on 4 vCPUs (AMD EPYC, Intel Xeon).", "r²SCAN relaxation, 128 runs (164 atoms): 116 to 1,543 s each on 16 vCPUs (AMD EPYC, Intel Xeon).", "HSE06 single point, 4 runs (164 atoms): 417 to 856 s each on 16 vCPUs (AMD EPYC, Intel Xeon)."]}